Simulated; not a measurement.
{"formula": "NbCl4F", "space_group": "P-1", "property": "band gap", "method": {"name": "HSE06, without phonons or spin–orbit coupling, but for the values that name the coupling", "program": "dft", "known_error": ""}, "notes": ["HSE06's band edges were sought on its k-mesh, at points where the ground state's bands lie at or near their edges, and where its own levels pointed to a narrower gap. So a place that symmetry doesn't fix is usually taken from those bands, and is only rough.", "Coordinates of k are in the reciprocal axes of the conventional cell."], "values": {"band_gap_eV": 3.7, "gap_type": "indirect, but nearly direct", "valence_top_at": "near k = (0.44, −0.09, 0.18)", "conduction_bottom_at": "zone-boundary point k = (0.5, 0, 0.5)", "least_direct_gap_eV": 3.72, "least_direct_gap_at": "zone-boundary point k = (0.5, 0, 0.5)", "band_gap_with_spin_orbit_eV": 3.69}, "structure": {"cell": {"a": 8.148, "b": 8.935, "c": 9.76, "alpha": 76.66, "beta": 67.78, "gamma": 69.58}, "sites": [["Nb", "2i", 0.0242, 0.2914, 0.2749], ["Nb", "2i", 0.2441, 0.23, 0.8247], ["Cl", "2i", 0.0367, 0.807, 0.1392], ["Cl", "2i", 0.1105, 0.645, 0.4885], ["Cl", "2i", 0.1747, 0.0297, 0.3236], ["Cl", "2i", 0.2303, 0.7571, 0.7375], ["Cl", "2i", 0.2775, 0.383, 0.219], ["Cl", "2i", 0.3549, 0.2144, 0.576], ["Cl", "2i", 0.377, 0.9734, 0.9023], ["Cl", "2i", 0.4683, 0.3321, 0.826], ["F", "2i", 0.0997, 0.472, 0.7974], ["F", "2i", 0.1231, 0.2764, 0.0471]], "relaxed_in": "r²SCAN+rVV10", "starting_structure": "a measured one from the Crystallography Open Database"}, "ground_state": {"method": "r²SCAN+rVV10", "program": "dft", "energy_above_hull_meV_per_atom": 0, "band_gap_eV": 2.86, "magnetic_order": "none"}, "notes_on_the_results": {"notes": ["At their nearest, the two edges' k-points lie 0.21 Å⁻¹ apart.", "The gap with spin–orbit coupling is HSE06's, less the 0.01 eV that the coupling takes from the gap in r²SCAN on this structure.", "The remaining notes are on the crystal's structure and ground state.", "Its volume ends 5% smaller than in the measured structure from which it began. The calculation leaves out thermal and zero-point expansion."]}, "run_times": {"this_property": ["HSE06 single point with band energies (24 atoms, 18 k-points, bands at 8 k-points): 46 s on 32 vCPUs (Intel Xeon).", "r²SCAN single point (24 atoms, 18 k-points): 31 s on 4 vCPUs (Intel Xeon).", "r²SCAN single point (24 atoms, 80 k-points): 42 s on 16 vCPUs (Intel Xeon).", "r²SCAN single point with band energies, 3 runs (24 atoms, 18 k-points): from 10 s (bands at 30 k-points) to 50 s (bands at 98 k-points) on 16 vCPUs (Intel Xeon), summing to 95 s.", "r²SCAN+SOC single point with band energies (24 atoms, 18 k-points, with a search for the band edges over many further k-points): 36 s on 16 vCPUs (Intel Xeon).", "Together these used 73 vCPU-minutes.", "Of these, the runs added for a study of the band edges with spin–orbit coupling (methods run: r²SCAN, r²SCAN+SOC) used 48 vCPU-minutes.", "A calculation may also rest on runs that weren't added for it."]}}